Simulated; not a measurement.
{"material": "LaPt₅ on diamond(001)", "family": "contacts to diamond", "design": {"semiconductor": "diamond", "face": "(001)", "contact": "LaPt5", "termination": null}, "name": "LaPt₅ on diamond(001)", "semiconductor": "diamond", "semiconductor_face": "(001)", "contact": "LaPt5", "contact_structure": "relaxed from COD 1523073", "contact_space_group": "P6/mmm", "spin": "none, so any magnetic order is left out", "terminating_element": null, "segregated_element": null, "method": "Periodic cells of alternating semiconductor and contact, each with two interfaces and its own orientation of the contact, which takes the strain. The learned potential PET-MAD chose each cell's endings and arrangement. Our DFT code then relaxed all but the semiconductor's middle in r²SCAN (PAW, 480 eV). A barrier joins r²SCAN's Fermi level to the bulk's HSE06 band edges through the electrostatic potential in that middle, with spin–orbit coupling in the valence edge. It and the interface energy are means of the cell's two interfaces. The interface energy is against the bulk semiconductor and the strained contact, whose strain energy is the learned potential's, at the chemical potentials given, which are in the middle of any range that is left free, and against the pure element for any added atoms. That with no reservoir has each cell at the potentials that favour it least, of those that the two crystals allow. A relaxation has settled once its forces are under 0.12 eV/Å and the next step promises under 0.03 eV, or once they are under 0.35 eV/Å and two steps have gained under 0.03 eV.", "check_against_measurements": {"summary": "This method failed its comparison with measurements on such contacts. Against published hole barriers of 38 contacts on bare or terminated diamond, it was 0.62 eV off (root mean square), and 0.31 eV too high on average. The difference between two contacts or terminations was 0.66 eV off, which ties with the 0.67 eV of predicting none. Compounds and interface energies are unchecked. That comparison came before terminated faces were made to keep their order, and a rerun of most of those cases was no better. The calculated gap is 5.30 eV, against a measured 5.47 (as quoted by Baumann and Nemanich, Journal of Applied Physics 83, 2072, 1998). So these values are this method's, and aren't known to be a real contact's.", "properties": {}}, "notes": ["with one cell, the barrier is that of the arrangement found, and another search could give a different one", "every interface is clean and at 0 K; the search lets the outer 3 to 4 Å of each crystal mix, which for a reactive metal can take up most or all of the contact, as that may be only 11 Å thick", "the search is short and can miss the lowest arrangement, and the barriers have no image lowering or band bending", "the k-mesh is shifted to leave out the zone's centre, so states at a band's very edge aren't sampled; a negative barrier means that the Fermi level lies in the band, and its size is rough", "VASP supplied the band edges' small steps from the k-mesh to the true extrema, and the spin–orbit shift"], "electron_barrier_eV": 4.05, "hole_barrier_eV": 1.24, "hse06_band_gap_eV": 5.3, "interface_energy_J_per_m2": 4.39, "interface_energy_with_no_reservoir_J_per_m2": 4.74, "values_are": "means over the cells", "cells_without_a_result": 0, "barrier_standard_error_eV": 0.14, "barrier_standard_error_is": "from the 0.14 eV by which such a contact's cells usually scatter", "chemical_potentials_against_the_elements_eV": {"C": 0.0, "La": -2.51, "Pt": -0.5}, "cells": [{"contact_face": "(20-21)", "contact_strains_percent": [5.8, -0.2], "area_angstrom2": 57.1, "formula": "C198La7Pt30", "electron_barrier_eV": 4.05, "hole_barrier_eV": 1.24, "interface_energy_J_per_m2": 4.39, "k_mesh": [6, 4, 1], "largest_force_eV_per_angstrom": 0.29, "relaxation_settled": true, "thickest_mixed_layer_angstrom": 0.0, "contact_atoms": 37, "contact_atoms_over_3.6_angstrom_from_the_semiconductors": 23, "structure_from_the_learned_potential": {"lattice_angstrom": [[2.518, 5.035, 0.0], [-10.071, 2.518, 0.0], [-4.896, -1.022, 32.723]], "species": ["Pt", "Pt", "Pt", "Pt", "La", "Pt", "Pt", "Pt", "Pt", "La", "Pt", "C", "C", "C", "C", "C", "C", "C", "C", "C", "C", "C", "C", "C", "C", "C", "C", "C", "C", "C", "C", "C", "C", "C", "C", "C", "C", "C", "C", "C", "C", "C", "C", "C", "C", "C", "C", "C", "C", "C", "C", "C", "C", "C", "C", "C", "C", "C", "C", "C", "C", "C", "C", "C", "C", "C", "C", "C", "C", "C", "C", "C", "C", "C", "C", "C", "C", "C", "C", "C", "C", "C", "C", "C", "C", "C", "C", "C", "C", "C", "C", "C", "C", "C", "C", "C", "C", "C", "C", "C", "C", "C", "C", "C", "C", "C", "C", "C", "C", "C", "C", "C", "C", "C", "C", "C", "C", "C", "C", "C", "C", "C", "C", "C", "C", "C", "C", "C", "C", "C", "C", "C", "C", "C", "C", "C", "C", "C", "C", "C", "C", "C", "C", "C", "C", "C", "C", "C", "C", "C", "C", "C", "C", "C", "C", "C", "C", "C", "C", "C", "C", "C", "C", "C", "C", "C", "C", "C", "C", "C", "C", "C", "C", "C", "C", "C", "C", "C", "C", "C", "C", "C", "C", "C", "C", "C", "C", "C", "C", "C", "C", "C", "C", "C", "C", "C", "C", "C", "C", "C", "C", "C", "C", "C", "C", "C", "C", "C", "C", "Pt", "La", "Pt", "Pt", "Pt", "Pt", "La", "Pt", "Pt", "Pt", "Pt", "Pt", "La", "Pt", "Pt", "Pt", "Pt", "Pt", "La", "Pt", "Pt", "Pt", "Pt", "Pt", "La", "Pt"], "cartesian_positions_angstrom": [[1.574, 3.402, -13.877], [0.386, 0.996, -13.866], [-4.509, 2.373, -13.764], [-2.432, 0.756, -13.657], [-4.766, 5.682, -12.638], [0.016, 2.663, -11.724], [-1.953, 5.414, -11.719], [-7.461, 4.573, -11.653], [-2.686, 2.77, -11.652], [1.556, 5.035, -11.372], [-5.333, 2.889, -11.285], [-5.028, 1.293, -9.893], [-5.024, 5.785, -9.767], [-5.048, 4.191, -9.691], [0.003, 3.307, -9.679], [-7.528, 5.742, -9.689], [-2.52, 1.793, -9.684], [0.017, 1.791, -9.684], [-2.525, 3.332, -9.658], [-7.528, 4.238, -9.629], [-3.768, 6.215, -9.005], [-3.795, 1.342, -8.981], [-6.257, 6.168, -8.949], [-8.805, 3.855, -8.918], [-1.253, 1.372, -8.929], [1.273, 3.671, -8.911], [-1.251, 3.716, -8.918], [-3.78, 3.784, -8.893], [-6.285, 3.858, -8.851], [-8.818, 2.498, -8.126], [1.269, 5.041, -8.104], [-1.23, 5.045, -8.103], [-6.312, 2.511, -8.082], [-3.7, 5.025, -7.995], [-3.848, 2.538, -7.984], [-8.801, 5.027, -7.901], [-6.268, 5.031, -7.889], [-1.261, 2.536, -7.915], [-7.564, 2.512, -7.186], [-7.547, 7.555, -7.185], [0.01, 5.038, -7.178], [-5.065, 2.515, -7.127], [-2.474, 5.037, -7.138], [-5.001, 5.034, -7.089], [-2.534, 2.521, -7.096], [-7.54, 5.033, -7.06], [0.005, 2.519, -7.065], [-5.023, 6.303, -6.245], [-2.524, 1.254, -6.241], [-5.035, 1.258, -6.24], [0.003, 3.79, -6.228], [0.002, 1.245, -6.23], [-7.557, 3.759, -6.222], [-2.512, 3.782, -6.222], [-7.555, 6.307, -6.234], [-5.038, 3.772, -6.219], [-6.291, 6.303, -5.346], [-1.26, 1.243, -5.345], [-3.777, 1.256, -5.342], [-3.776, 3.778, -5.339], [-8.814, 3.76, -5.336], [-1.254, 3.785, -5.335], [1.259, 3.786, -5.335], [-6.293, 3.766, -5.333], [-3.774, 6.293, -5.345], [-1.257, 2.514, -4.458], [-8.812, 5.029, -4.453], [-1.264, 5.036, -4.448], [-3.78, 5.034, -4.448], [-6.3, 5.035, -4.454], [-3.772, 2.522, -4.451], [1.256, 5.034, -4.447], [-8.81, 2.515, -4.447], [-6.289, 2.509, -4.447], [-7.553, 2.518, -3.561], [-7.553, 5.036, -3.561], [-5.036, 2.518, -3.561], [-5.036, 5.036, -3.561], [-2.518, 2.518, -3.561], [-2.518, 5.036, -3.561], [0.0, 0.0, -3.561], [0.0, 2.518, -3.561], [0.0, 5.036, -3.561], [-7.553, 3.777, -2.67], [-7.553, 6.294, -2.67], [-5.036, 3.777, -2.67], [-5.036, 6.294, -2.67], [-2.518, 3.777, -2.67], [-5.036, 1.259, -2.67], [0.0, 1.259, -2.67], [0.0, 3.777, -2.67], [-2.518, 1.259, -2.67], [-3.777, 6.294, -1.78], [-6.294, 3.777, -1.78], [-3.777, 1.259, -1.78], [-3.777, 3.777, -1.78], [-1.259, 1.259, -1.78], [-1.259, 3.777, -1.78], [-6.294, 6.294, -1.78], [-8.812, 3.777, -1.78], [1.259, 3.777, -1.78], [-6.294, 2.518, -0.89], [-6.294, 5.036, -0.89], [-3.777, 2.518, -0.89], [-3.777, 5.036, -0.89], [-1.259, 2.518, -0.89], [-1.259, 5.036, -0.89], [-8.812, 2.518, -0.89], [1.259, 2.518, -0.89], [1.259, 5.036, -0.89], [-2.518, 5.036, 0.0], [-5.036, 2.518, 0.0], [0.0, 5.036, 0.0], [-2.518, 2.518, 0.0], [0.0, 0.0, 0.0], [0.0, 2.518, 0.0], [-5.036, 5.036, 0.0], [-7.553, 2.518, 0.0], [-7.553, 5.036, 0.0], [-2.518, 6.294, 0.89], [-5.036, 3.777, 0.89], [-2.518, 1.259, 0.89], [-2.518, 3.777, 0.89], [0.0, 1.259, 0.89], [0.0, 3.777, 0.89], [-5.036, 6.294, 0.89], [-7.553, 3.777, 0.89], [-7.553, 6.294, 0.89], [-1.259, 3.777, 1.78], [-3.777, 1.259, 1.78], [1.259, 3.777, 1.78], [-1.259, 1.259, 1.78], [-6.294, 6.294, 1.78], [-8.812, 3.777, 1.78], [-3.777, 3.777, 1.78], [-3.777, 6.294, 1.78], [-6.294, 3.777, 1.78], [-1.259, 5.036, 2.67], [-3.777, 2.518, 2.67], [1.259, 5.036, 2.67], [-1.259, 2.518, 2.67], [-8.812, 2.518, 2.67], [1.259, 2.518, 2.67], [-3.777, 5.036, 2.67], [-6.294, 2.518, 2.67], [-6.294, 5.036, 2.67], [0.0, 2.518, 3.561], [0.0, 5.036, 3.561], [-7.553, 5.036, 3.561], [0.0, 0.0, 3.561], [-5.036, 5.036, 3.561], [-7.553, 2.518, 3.561], [-2.518, 2.518, 3.561], [-2.518, 5.036, 3.561], [-5.036, 2.518, 3.561], [-5.033, 6.291, 4.446], [-5.026, 1.266, 4.444], [-2.518, 1.274, 4.446], [-7.556, 6.285, 4.446], [-0.002, 3.762, 4.446], [-5.036, 3.775, 4.45], [-2.519, 3.765, 4.453], [-7.557, 3.784, 4.451], [0.002, 1.269, 4.455], [-3.768, 6.298, 5.326], [-3.771, 1.276, 5.334], [1.255, 3.764, 5.337], [-6.297, 6.282, 5.328], [-1.258, 3.766, 5.338], [-6.296, 3.773, 5.34], [-1.26, 1.274, 5.338], [-3.788, 3.77, 5.343], [-8.804, 3.782, 5.35], [-1.263, 5.035, 6.162], [1.261, 5.038, 6.166], [-8.789, 2.509, 6.198], [-3.807, 5.031, 6.203], [-6.258, 2.518, 6.23], [-6.327, 5.029, 6.241], [-3.771, 2.528, 6.283], [-1.259, 2.522, 6.291], [1.256, 2.513, 6.287], [-0.0, 5.045, 7.003], [-2.534, 5.035, 6.998], [-7.543, 7.538, 7.008], [-7.476, 2.505, 7.082], [-5.112, 5.045, 7.104], [-5.017, 2.523, 7.19], [-7.568, 5.032, 7.204], [-0.001, 2.516, 7.212], [-2.518, 2.53, 7.225], [-2.514, 6.212, 7.958], [-5.027, 6.294, 7.982], [-7.554, 6.368, 8.011], [-2.516, 1.177, 8.027], [-0.013, 3.884, 8.018], [-0.001, 1.138, 8.029], [-2.547, 3.896, 8.059], [-7.534, 3.7, 8.08], [-5.04, 3.856, 8.111], [-1.277, 5.832, 8.74], [-6.279, 6.744, 8.759], [-1.265, 0.728, 8.794], [-8.802, 3.248, 8.791], [1.263, 4.246, 8.782], [-1.279, 4.328, 8.799], [-3.76, 5.889, 8.791], [-3.782, 4.292, 8.866], [-6.301, 3.743, 8.994], [-5.983, 2.161, 10.385], [-0.291, 2.518, 10.49], [-8.631, 2.286, 10.756], [-1.334, 5.509, 10.77], [-6.849, 4.667, 10.825], [1.255, 4.894, 10.832], [-4.036, 4.396, 11.752], [-8.87, 4.298, 12.767], [-6.811, 2.659, 12.871], [-1.632, 1.525, 12.976], [-0.312, 4.157, 12.987], [-4.346, 1.517, 13.101], [-7.231, 6.528, 13.908], [-2.483, 3.638, 14.432], [-3.859, 6.005, 14.861], [-5.141, 3.494, 14.826], [-0.108, 2.354, 15.021], [-7.764, 3.486, 15.316], [-0.56, 5.791, 15.918], [-5.93, 5.568, 16.512], [0.229, 0.526, 16.971], [1.517, 3.033, 17.011], [-3.52, 4.173, 16.812], [-1.141, 2.896, 17.403], [-6.474, 2.543, 17.917], [0.722, 5.023, 18.737]]}, "structure_relaxed_in_r2scan": {"lattice_angstrom": [[2.518, 5.035, 0.0], [-10.071, 2.518, 0.0], [-4.73, -1.012, 32.651]], "species": ["Pt", "Pt", "Pt", "Pt", "La", "Pt", "Pt", "Pt", "Pt", "La", "Pt", "C", "C", "C", "C", "C", "C", "C", "C", "C", "C", "C", "C", "C", "C", "C", "C", "C", "C", "C", "C", "C", "C", "C", "C", "C", "C", "C", "C", "C", "C", "C", "C", "C", "C", "C", "C", "C", "C", "C", "C", "C", "C", "C", "C", "C", "C", "C", "C", "C", "C", "C", "C", "C", "C", "C", "C", "C", "C", "C", "C", "C", "C", "C", "C", "C", "C", "C", "C", "C", "C", "C", "C", "C", "C", "C", "C", "C", "C", "C", "C", "C", "C", "C", "C", "C", "C", "C", "C", "C", "C", "C", "C", "C", "C", "C", "C", "C", "C", "C", "C", "C", "C", "C", "C", "C", "C", "C", "C", "C", "C", "C", "C", "C", "C", "C", "C", "C", "C", "C", "C", "C", "C", "C", "C", "C", "C", "C", "C", "C", "C", "C", "C", "C", "C", "C", "C", "C", "C", "C", "C", "C", "C", "C", "C", "C", "C", "C", "C", "C", "C", "C", "C", "C", "C", "C", "C", "C", "C", "C", "C", "C", "C", "C", "C", "C", "C", "C", "C", "C", "C", "C", "C", "C", "C", "C", "C", "C", "C", "C", "C", "C", "C", "C", "C", "C", "C", "C", "C", "C", "C", "C", "C", "C", "C", "C", "C", "C", "C", "Pt", "La", "Pt", "Pt", "Pt", "Pt", "La", "Pt", "Pt", "Pt", "Pt", "Pt", "La", "Pt", "Pt", "Pt", "Pt", "Pt", "La", "Pt", "Pt", "Pt", "Pt", "Pt", "La", "Pt"], "cartesian_positions_angstrom": [[1.522, 3.375, -13.86], [0.355, 0.976, -13.846], [-4.554, 2.321, -13.744], [-2.5, 0.664, -13.587], [-4.811, 5.688, -12.62], [0.012, 2.671, -11.715], [-2.034, 5.384, -11.679], [-7.489, 4.494, -11.633], [-2.708, 2.743, -11.653], [1.593, 5.034, -11.362], [-5.345, 2.857, -11.26], [-5.024, 1.294, -9.872], [-5.029, 5.801, -9.799], [-5.044, 4.191, -9.692], [-0.01, 3.289, -9.676], [-7.541, 5.739, -9.68], [-2.531, 1.773, -9.687], [0.01, 1.788, -9.669], [-2.535, 3.303, -9.664], [-7.537, 4.247, -9.627], [-3.768, 6.218, -9.008], [-3.801, 1.322, -8.971], [-6.266, 6.177, -8.958], [-8.809, 3.85, -8.908], [-1.266, 1.361, -8.92], [1.262, 3.674, -8.91], [-1.263, 3.698, -8.912], [-3.784, 3.772, -8.894], [-6.29, 3.856, -8.863], [-8.812, 2.496, -8.127], [1.267, 5.034, -8.109], [-1.243, 5.032, -8.099], [-6.314, 2.514, -8.087], [-3.702, 5.022, -8.008], [-3.852, 2.528, -7.984], [-8.811, 5.028, -7.892], [-6.273, 5.037, -7.904], [-1.27, 2.528, -7.904], [-7.56, 2.512, -7.182], [-7.546, 7.547, -7.186], [0.005, 5.032, -7.182], [-5.071, 2.51, -7.127], [-2.484, 5.035, -7.136], [-5.004, 5.035, -7.095], [-2.545, 2.518, -7.089], [-7.542, 5.039, -7.056], [-0.004, 2.518, -7.053], [-5.026, 6.301, -6.243], [-2.528, 1.245, -6.242], [-5.036, 1.255, -6.238], [-0.001, 3.792, -6.222], [-0.001, 1.239, -6.23], [-7.557, 3.761, -6.229], [-2.515, 3.781, -6.223], [-7.553, 6.31, -6.226], [-5.038, 3.77, -6.222], [-6.289, 6.302, -5.343], [-1.263, 1.243, -5.346], [-3.78, 1.252, -5.343], [-3.776, 3.773, -5.338], [-8.813, 3.758, -5.341], [-1.26, 3.78, -5.335], [1.258, 3.79, -5.338], [-6.298, 3.766, -5.338], [-3.775, 6.292, -5.346], [-1.257, 2.512, -4.453], [-8.812, 5.032, -4.454], [-1.262, 5.032, -4.448], [-3.781, 5.033, -4.451], [-6.296, 5.032, -4.453], [-3.773, 2.514, -4.45], [1.256, 5.033, -4.446], [-8.81, 2.515, -4.447], [-6.29, 2.511, -4.45], [-7.553, 2.518, -3.561], [-7.553, 5.036, -3.561], [-5.036, 2.518, -3.561], [-5.036, 5.036, -3.561], [-2.518, 2.518, -3.561], [-2.518, 5.036, -3.561], [0.0, 0.0, -3.561], [0.0, 2.518, -3.561], [0.0, 5.036, -3.561], [-7.553, 3.777, -2.67], [-7.553, 6.294, -2.67], [-5.036, 3.777, -2.67], [-5.036, 6.294, -2.67], [-2.518, 3.777, -2.67], [-5.036, 1.259, -2.67], [0.0, 1.259, -2.67], [0.0, 3.777, -2.67], [-2.518, 1.259, -2.67], [-3.777, 6.294, -1.78], [-6.294, 3.777, -1.78], [-3.777, 1.259, -1.78], [-3.777, 3.777, -1.78], [-1.259, 1.259, -1.78], [-1.259, 3.777, -1.78], [-6.294, 6.294, -1.78], [-8.812, 3.777, -1.78], [1.259, 3.777, -1.78], [-6.294, 2.518, -0.89], [-6.294, 5.036, -0.89], [-3.777, 2.518, -0.89], [-3.777, 5.036, -0.89], [-1.259, 2.518, -0.89], [-1.259, 5.036, -0.89], [-8.812, 2.518, -0.89], [1.259, 2.518, -0.89], [1.259, 5.036, -0.89], [-2.518, 5.036, 0.0], [-5.036, 2.518, 0.0], [0.0, 5.036, 0.0], [-2.518, 2.518, 0.0], [0.0, 0.0, 0.0], [0.0, 2.518, 0.0], [-5.036, 5.036, 0.0], [-7.553, 2.518, 0.0], [-7.553, 5.036, 0.0], [-2.518, 6.294, 0.89], [-5.036, 3.777, 0.89], [-2.518, 1.259, 0.89], [-2.518, 3.777, 0.89], [0.0, 1.259, 0.89], [0.0, 3.777, 0.89], [-5.036, 6.294, 0.89], [-7.553, 3.777, 0.89], [-7.553, 6.294, 0.89], [-1.259, 3.777, 1.78], [-3.777, 1.259, 1.78], [1.259, 3.777, 1.78], [-1.259, 1.259, 1.78], [-6.294, 6.294, 1.78], [-8.812, 3.777, 1.78], [-3.777, 3.777, 1.78], [-3.777, 6.294, 1.78], [-6.294, 3.777, 1.78], [-1.259, 5.036, 2.67], [-3.777, 2.518, 2.67], [1.259, 5.036, 2.67], [-1.259, 2.518, 2.67], [-8.812, 2.518, 2.67], [1.259, 2.518, 2.67], [-3.777, 5.036, 2.67], [-6.294, 2.518, 2.67], [-6.294, 5.036, 2.67], [0.0, 2.518, 3.561], [0.0, 5.036, 3.561], [-7.553, 5.036, 3.561], [0.0, 0.0, 3.561], [-5.036, 5.036, 3.561], [-7.553, 2.518, 3.561], [-2.518, 2.518, 3.561], [-2.518, 5.036, 3.561], [-5.036, 2.518, 3.561], [-5.034, 6.294, 4.447], [-5.032, 1.265, 4.449], [-2.513, 1.274, 4.45], [-7.551, 6.288, 4.448], [0.002, 3.761, 4.45], [-5.038, 3.773, 4.456], [-2.522, 3.766, 4.454], [-7.549, 3.78, 4.456], [0.006, 1.271, 4.455], [-3.774, 6.297, 5.332], [-3.771, 1.275, 5.337], [1.26, 3.758, 5.336], [-6.293, 6.286, 5.335], [-1.26, 3.763, 5.334], [-6.293, 3.776, 5.352], [-1.254, 1.274, 5.338], [-3.787, 3.771, 5.351], [-8.802, 3.784, 5.353], [-1.267, 5.032, 6.163], [1.264, 5.034, 6.164], [-8.784, 2.514, 6.202], [-3.808, 5.034, 6.206], [-6.254, 2.519, 6.242], [-6.323, 5.034, 6.251], [-3.761, 2.526, 6.291], [-1.263, 2.523, 6.289], [1.252, 2.514, 6.296], [-0.0, 5.039, 7.002], [-2.537, 5.031, 7.011], [-7.542, 7.539, 7.015], [-7.476, 2.497, 7.097], [-5.106, 5.044, 7.124], [-5.007, 2.518, 7.198], [-7.568, 5.037, 7.21], [-0.014, 2.516, 7.223], [-2.51, 2.535, 7.239], [-2.522, 6.211, 7.972], [-5.024, 6.291, 8.011], [-7.546, 6.37, 8.023], [-2.516, 1.18, 8.02], [-0.004, 3.878, 8.022], [0.011, 1.152, 8.031], [-2.544, 3.891, 8.066], [-7.53, 3.709, 8.077], [-5.04, 3.847, 8.121], [-1.273, 5.822, 8.737], [-6.275, 6.76, 8.777], [-1.265, 0.725, 8.779], [-8.796, 3.254, 8.797], [1.271, 4.26, 8.786], [-1.271, 4.329, 8.792], [-3.763, 5.874, 8.806], [-3.78, 4.264, 8.912], [-6.306, 3.735, 8.979], [-5.984, 2.176, 10.371], [-0.342, 2.515, 10.473], [-8.62, 2.291, 10.763], [-1.321, 5.575, 10.744], [-6.782, 4.683, 10.787], [1.249, 4.872, 10.827], [-4.003, 4.38, 11.729], [-8.836, 4.37, 12.696], [-6.784, 2.709, 12.854], [-1.623, 1.537, 12.954], [-0.271, 4.173, 12.97], [-4.35, 1.492, 13.083], [-7.173, 6.567, 13.971], [-2.426, 3.651, 14.399], [-3.8, 6.022, 14.838], [-5.078, 3.495, 14.811], [-0.07, 2.35, 14.981], [-7.736, 3.538, 15.237], [-0.483, 5.787, 15.881], [-5.816, 5.514, 16.524], [0.318, 0.514, 16.923], [1.598, 3.04, 16.951], [-3.41, 4.186, 16.779], [-1.055, 2.887, 17.36], [-6.379, 2.488, 17.791], [0.868, 5.042, 18.679]]}}], "notes_on_the_results": {"notes": ["the search could add or remove atoms at the chemical potentials given, as if from a reservoir, and the interface energy includes what that gained; had the two crystals been their only source, with pure elements left over, the same cells would give 4.74 J/m², or less if those elements reacted in turn"]}, "run_times": ["structure search with the learned potential PET-MAD (235 atoms): 1,030 s on 16 vCPUs (AMD EPYC).", "r²SCAN relaxation in our DFT code (235 atoms): 732 s on 16 vCPUs (Intel Xeon).", "r²SCAN single point in our DFT code (235 atoms): 1,913 s on 16 vCPUs (Intel Xeon)."]}